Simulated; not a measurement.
{"formula": "BaSrAg2P2", "space_group": "P-3m1", "property": "lattice thermal conductivity", "of": {"temperature_K": 300}, "method": {"name": "the phonons' Boltzmann equation with three-phonon, four-phonon and isotope scattering, and wave-like tunnelling between branches, on forces from r²SCAN+rVV10", "program": "The DFT code, phono3py 4.13 and FourPhonon 1.3, with our own scripts for the force constants", "known_error": "In our test of r²SCAN near 300 K on 44 crystals that are bonded in three dimensions, it lay typically 13% above single crystals' measured values and 50% above polycrystals', and one in ten was off by a factor of 2."}, "notes": ["Ba and Sr are ordered here on sites with like surroundings, over which a real sample may mix them at random. The conductivity is the ordered model's. Scattering by disorder is left out, so the disordered alloy's may be several times lower, above all where it mixes unlike masses.", "The conductivity is a mean over directions, for the perfect lattice as it is at 0 K, whether or not that survives to this temperature.", "The force constants were fitted to the forces in 124 randomly displaced supercells, with Born charges found by perturbation theory with r²SCAN.", "The strongest bonds set the cubic forces' share, which says little of a loosely held atom.", "The carriers' medians are weighted by the heat that each mode carries, and that of the free path needn't be the product of the other two. These medians follow whichever modes still carry the heat, so more scattering can raise them.", "Branches are counted from the lowest at each wavevector.", "The phonons' mesh has 2,025 wavevectors, and a listed mode's share of the heat is that of all its equivalent wavevectors together. The modes nearest Γ also stand for the longer waves that the mesh misses, so their shares, and those of the lowest frequencies, depend on the mesh.", "Tunnelling between branches is in the conductivity, and is left out of the shares of the heat and of the medians.", "Wavevectors q are in the reciprocal axes of the conventional cell."], "caution": "The crystal's structure or ground state is in some doubt; see the notes after the results.", "values": {"conductivity_W_per_m_K": 3.9, "conductivity_by_axis_W_per_m_K": {"a": 4.4, "b": 4.4, "c": 3.0}, "isotopically_pure_conductivity_W_per_m_K": 4.0, "conductivity_in_100_nm_grains_W_per_m_K": 2.9, "conductivity_by_axis_within_one_100_nm_grain_W_per_m_K": {"a": 3.2, "b": 3.2, "c": 2.1}, "frequency_below_which_heat_is_carried_in_100_nm_grains_cm-1": {"50%": 72, "90%": 131}, "percent_of_heat_by_the_lowest_three_branches_in_100_nm_grains": 48, "lattice_thermal_diffusivity_mm2_per_s": 2.4, "isochoric_heat_capacity_MJ_per_m3_K": 1.63, "heat_carriers": {"median_free_path_nm": 22, "median_speed_km_per_s": 2.0, "median_lifetime_ps": 12, "percent_of_heat_capacity_that_carries_half_the_heat": 2.4}, "frequency_below_which_heat_is_carried_cm-1": {"50%": 58, "90%": 113}, "percent_of_heat_by_frequency_cm-1": {"0 to 20": 10, "20 to 40": 22, "40 to 60": 20, "60 to 80": 17, "80 to 100": 16, "100 to 120": 7, "120 to 140": 2, "140 to 160": 2, "160 to 180": 1, "over 180": 4}, "percent_of_heat_by_branch": {"1": 17, "2": 17, "3": 24, "4": 6, "5": 8, "6": 6, "7 to 18": 22}, "modes_that_carry_the_most_heat": [{"branch": 3, "at": "q = (1/15, 0, 0)", "equivalent_wavevectors": 6, "frequency_cm-1": 28, "speed_km_per_s": 4.7, "lifetime_ps": 44, "percent_of_heat": 4.3}, {"branch": 2, "at": "q = (1/15, 0, 0)", "equivalent_wavevectors": 6, "frequency_cm-1": 16, "speed_km_per_s": 2.7, "lifetime_ps": 72, "percent_of_heat": 2.2}, {"branch": 3, "at": "q = (1/15, 0, 1/9)", "equivalent_wavevectors": 6, "frequency_cm-1": 33, "speed_km_per_s": 4.5, "lifetime_ps": 28, "percent_of_heat": 2.0}, {"branch": 3, "at": "q = (0, 0, 1/9)", "equivalent_wavevectors": 2, "frequency_cm-1": 16, "speed_km_per_s": 3.7, "lifetime_ps": 130, "percent_of_heat": 1.9}, {"branch": 3, "at": "q = (0, 1/15, 1/9)", "equivalent_wavevectors": 6, "frequency_cm-1": 31, "speed_km_per_s": 4.3, "lifetime_ps": 28, "percent_of_heat": 1.8}, {"branch": 3, "at": "q = (1/15, 1/15, 1/9)", "equivalent_wavevectors": 12, "frequency_cm-1": 49, "speed_km_per_s": 4.1, "lifetime_ps": 16, "percent_of_heat": 1.6}, {"branch": 3, "at": "q = (1/15, 1/15, 0)", "equivalent_wavevectors": 6, "frequency_cm-1": 47, "speed_km_per_s": 4.3, "lifetime_ps": 24, "percent_of_heat": 1.4}, {"branch": 1, "at": "q = (0, 1/15, 1/9)", "equivalent_wavevectors": 6, "frequency_cm-1": 18, "speed_km_per_s": 2.4, "lifetime_ps": 67, "percent_of_heat": 1.3}], "heat_capacity_weighted_anharmonic_linewidth_percent_of_frequency": 1.3, "cubic_forces_at_classical_thermal_displacements_percent_of_harmonic": 20, "four_phonon_percent_of_heat_carrying_phonons_scattering": 12, "tunnelling_percent_of_conductivity": 3}, "structure": {"cell": {"a": 4.438, "c": 8.542}, "sites": [["Ba", "1a", 0, 0, 0], ["Sr", "1b", 0, 0, 0.5], ["Ag", "2d", "1/3", "2/3", 0.2653], ["P", "2d", "1/3", "2/3", 0.7391]], "relaxed_in": "r²SCAN+rVV10", "starting_structure": "a calculated one from the Open Quantum Materials Database"}, "ground_state": {"method": "r²SCAN+rVV10", "program": "dft", "energy_above_hull_meV_per_atom": 0, "magnetic_order": "none"}, "notes_on_the_results": {"notes": ["The conductivity would be 16% higher without four-phonon scattering, and 2% lower in the relaxation-time approximation.", "Our own correction for the longest sound waves, which phono3py's mesh samples poorly, gives 8% of the conductivity.", "The grains' walls are taken to scatter every phonon. The conductivity in grains includes 0.10 W/(m K) of tunnelling, which was calculated again with the walls' scattering added to the modes' widths. The values by axis within one grain include tunnelling.", "By the fitted force constants, the lowest optical mode at Γ is 78 cm⁻¹, moving the atoms mostly perpendicular to c, with 87% of its kinetic energy on Ag and 13% on P; and the lowest mode of the waves that double the cell, at A, is 44 cm⁻¹, moving the atoms mostly perpendicular to c, with 56% of its kinetic energy on Ba and 36% on Ag. A mode can be low because its atoms are heavy, so these shares needn't show which atom is held most loosely.", "A separate calculation of its harmonic spectrum, by frozen waves, found no imaginary mode at its own wavevectors.", "The remaining notes are on the crystal's structure and ground state.", "In r²SCAN+rVV10, a gap as narrow as this crystal's is often half the real one, or less."]}, "run_times": {"this_property": ["Drawing of randomly displaced supercells: 2 s on 4 vCPUs (AMD EPYC).", "r²SCAN+rVV10 single point, 128 runs: from 9 s (18 atoms, 54 k-points) to 34 s (30 atoms, 64 k-points) on 16 vCPUs (AMD EPYC), summing to 37 min.", "r²SCAN DFPT permittivity and Born charges with their ground state (6 atoms, 375 k-points, further k-points of its own for the field's response): 32 s on 16 vCPUs (AMD EPYC).", "phono3py and FourPhonon, phonon Boltzmann transport with three-phonon scattering and randomly sampled four-phonon processes, after a fit of force constants to given forces (6 atoms, 2,025 three-phonon q-points): 2.9 min on 16 vCPUs (AMD EPYC).", "Together these used 11 vCPU-hours."]}}